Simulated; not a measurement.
{"formula": "C17H14CoN2O4", "space_group": "P-1", "property": "refractive index and optical absorption", "method": {"name": "r²SCAN+rVV10 by independent particles, moved to HSE06's gap, without excitons, local fields, phonons or spin–orbit coupling", "program": "dft", "known_error": "We have no test on magnets, and in our tests on 54 other crystals with direct gaps over 1.2 eV, it missed the refractive index measured below the gap by 3% on average."}, "notes": ["In a magnet one shift for all transitions is crude, and those within an ion's own shell, which colour many such crystals, are missing. Local fields would lower the index and the absorption most for light polarised perpendicular to its chains.", "The onsets share the error of HSE06's gap. In our tests on 44 magnetic insulators of 3d metals, HSE06 missed the measured gap, mostly an edge of absorption, by 0.7 eV on average, and was usually too wide.", "The remaining notes are on the crystal's structure and ground state.", "Without a U, the gap in r²SCAN+rVV10 of a compound with moments on an open d shell can be several times too narrow.", "r²SCAN+rVV10 can choose the wrong magnetic order, or give one to a crystal that really has none."], "caution": "The crystal's structure or ground state is in some doubt; see the notes after the results.", "values": {"refractive_index_at_long_wavelengths": 1.83, "electronic_permittivity": 3.36, "refractive_index_at_589_nm": 1.89, "refractive_index_at_589_nm_by_polarisation": {"along a": 1.61, "at 25° from b": 1.96, "at 23° from c": 2.08}, "birefringence_at_long_wavelengths": 0.4, "birefringence_at_589_nm": 0.47, "abbe_number": 17, "onset_of_direct_absorption_at_1_per_μm_eV": 3.23, "onset_above_band_gap_eV": 0.01, "onset_of_direct_absorption_at_10_per_μm_eV": 4.58, "direct_absorption_at_589_nm_per_μm": 0, "efficiency_of_an_ideal_solar_cell_0.5_μm_thick_by_direct_absorption_percent": 2.5}, "structure": {"cell": {"a": 6.745, "b": 9.352, "c": 10.883, "alpha": 87.63, "beta": 89.48, "gamma": 88.82}, "sites": [["N", "2i", 0.231, 0.1687, 0.4032], ["N", "2i", 0.2451, 0.0718, 0.178], ["H", "2i", 0.1185, 0.224, 0.9883], ["H", "2i", 0.105, 0.4042, 0.603], ["H", "2i", 0.1442, 0.4314, 0.4418], ["H", "2i", 0.1474, 0.0854, 0.8827], ["H", "2i", 0.2249, 0.1807, 0.7095], ["H", "2i", 0.2586, 0.9147, 0.6941], ["H", "2i", 0.2824, 0.4815, 0.9437], ["H", "2i", 0.293, 0.407, 0.7974], ["H", "2i", 0.2687, 0.8492, 0.9441], ["H", "2i", 0.2968, 0.7059, 0.5566], ["H", "2i", 0.2998, 0.6677, 0.1154], ["H", "2i", 0.3088, 0.6151, 0.3452], ["H", "2i", 0.3475, 0.4257, 0.5431], ["H", "2i", 0.3559, 0.181, 0.931], ["Co", "2i", 0.2171, 0.2813, 0.2354], ["C", "2i", 0.0975, 0.587, 0.8094], ["C", "2i", 0.2026, 0.38, 0.5258], ["C", "2i", 0.2226, 0.2223, 0.5146], ["C", "2i", 0.2144, 0.1359, 0.9602], ["C", "2i", 0.2334, 0.1319, 0.6211], ["C", "2i", 0.2528, 0.9862, 0.6129], ["C", "2i", 0.2444, 0.0275, 0.0631], ["C", "2i", 0.2507, 0.0249, 0.3935], ["C", "2i", 0.262, 0.9278, 0.4957], ["C", "2i", 0.2873, 0.5077, 0.8448], ["C", "2i", 0.2591, 0.973, 0.2722], ["C", "2i", 0.268, 0.8816, 0.0386], ["C", "2i", 0.2781, 0.8245, 0.2555], ["C", "2i", 0.285, 0.7805, 0.1335], ["C", "2i", 0.2829, 0.7783, 0.4765], ["C", "2i", 0.2907, 0.7285, 0.3605], ["C", "2i", 0.4691, 0.5931, 0.8125], ["O", "2i", 0.0597, 0.482, 0.2033], ["O", "2i", 0.0953, 0.7222, 0.7949], ["O", "2i", 0.4398, 0.3432, 0.1053], ["O", "2i", 0.469, 0.3998, 0.2973]], "relaxed_in": "r²SCAN+rVV10", "starting_structure": "a measured one from the Crystallography Open Database"}, "ground_state": {"method": "r²SCAN+rVV10", "program": "dft", "energy_above_hull_meV_per_atom": 151, "magnetic_order": "ferromagnetic", "kind_of_order_is_decided_in_this_method": false}, "notes_on_the_results": {"notes": ["Every transition is moved up by 1.47 eV, which makes the least direct gap 3.23 eV, as in HSE06. That is also its band gap, to within 0.02 eV.", "The transition across r²SCAN+rVV10's least direct gap, at Γ, is weak: its Kane energy 2|p|²/m is 0.19 eV, as a mean over polarisations. The first transition at that point whose mean Kane energy is 1 eV or more lies 1.40 eV higher.", "Some polarisation reaches 1 per μm at 3.23 eV, and at 4.51 eV all of them do, a spread of 1.28 eV. The first polarisation lies at 44° from b and the last at 7° from a, 90° apart. In between, the strongest absorption falls back to 1.4 per μm, at 3.80 eV.", "Up to 10 eV, the mean ε₂, smoothed by 0.1 eV, has 5 peaks, of which the lowest in energy and the most prominent are 0.69 at 3.5 eV, 5.7 at 5.2 eV, 2.7 at 6.5 eV and 2.4 at 8.2 eV.", "The remaining notes are on the crystal's structure and ground state.", "Its volume ends 6% smaller than in the measured structure from which it began. The calculation leaves out thermal and zero-point expansion.", "The magnetic order is undecided, since the lowest states are too close to rank with confidence."]}, "run_times": {"this_property": ["HSE06 single point with band energies (76 atoms, 12 k-points, bands at 8 k-points, spin-polarised): 96 s on 32 vCPUs (AMD EPYC).", "r²SCAN+rVV10 single point with independent-particle optics (76 atoms, 60 k-points, 30-point k-mesh for the optics, 319 bands, k·p interpolation between the k-points, spin-polarised): 3.0 min on 16 vCPUs (AMD EPYC).", "r²SCAN+rVV10 single point with independent-particle optics (76 atoms, 60 k-points, 1 k-point for the optics, 106 empty bands, spin-polarised): 3.8 min on 16 vCPUs (AMD EPYC).", "Together these used 2.7 vCPU-hours."]}}